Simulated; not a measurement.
{"step": "BOC(CH3)(CHC(CH3)(O))* → acac* + B*", "abbreviations": {"acac": "acetylacetonate, C5H7O2"}, "face": "Ir(100)", "about": "Part of a network of reactions for the thermal atomic layer deposition of Ir on itself. The slab was cut from the crystal at rev-vdW-DF2's lattice (a = 3.859 Å), and is 7.7 Å thick, with its lowest 60% of atoms held. In rev-vdW-DF2 its surface energy is 22% above that of the lowest face that was tried, (111). In rev-vdW-DF2's tests of this slab with Cl, CO and an adatom, a finer k-mesh than the energies' moved an energy of adsorption by up to 0.009 eV (0.5%), a wider cell (where the site was the same) by 0.02 eV (0.9%), and more held layers by 0.06 eV (3.3%), where the percentages are of those energies' mean size. This face is as it was cut. A real clean Ir(100) takes on a denser, nearly hexagonal top layer, which many adsorbates undo, and which wasn't calculated.", "method": "Plane-wave PAW DFT in our DFT code. rev-vdW-DF2 made the structures and vibrations, from starts that learned potentials proposed, and r²SCAN+rVV10, optB88-vdW and RPBE are single points on those structures. optB88-vdW is close kin to rev-vdW-DF2, so their agreement shows little, and RPBE has no dispersion, so it binds large fragments too weakly. A star marks what is adsorbed. Each fragment is alone in its cell on a clean face, where a film that grows is crowded and rough. Energies are electronic, with no zero-point energy unless they say so. The slab is Ir80, with its lowest 48 atoms held, in a cell of 1.19 nm² by 25 Å, with a dipole correction. Its k-mesh is 2×2 shifted for structures and 3×3 shifted for energies, which are extrapolated from a Gaussian smearing of 0.2 eV. Each energy had a search for lower electronic states. rev-vdW-DF2's also tested for a magnet, and the other methods have spin only where it found one. Wavenumbers are with the slab held still, so by the reduced mass the stretch of a bond to one of its atoms is too low, by up to about half where that atom is much the lighter. Reactants and products are each at their lowest found, and apart, from runs that aren't among those timed here. Atoms count as bonded within 1.22 times the sum of their covalent radii plus 0.1 Å, and hollows of different stacking aren't told apart.", "search": "The learned potential PET-MAD began 18 scans and 40 guesses with the bonds half made, and refined the lowest, which it also tried at 24 other places. Another learned potential climbed from 32 copies of the lowest tops. DFT tried 4 of the lowest paths, and a lower one may exist. Moves between sites and conformers are taken to be faster than the step. One calculator jumped between all these structures, which is the likely cause of any warning on its trajectory's energy.", "known_errors": ["Against 15 barriers of small molecules on Ru, Rh, Ir and NiAl, derived from measurements (three are those of functionals that match molecular beams, one of them RPBE), the mean absolute error was 0.41 eV (46% of the mean size) in rev-vdW-DF2, 0.50 (55%) in r²SCAN+rVV10, 0.35 (39%) in optB88-vdW and 0.16 (18%) in RPBE. On average rev-vdW-DF2 put the 7 from the gas 0.56 eV (77%) too low, the 5 splittings on the surface 0.29 eV (31%) too low and the 3 recombinations 0.28 eV (22%) too high. In rev-vdW-DF2, 29 differences between them of over 0.2 eV (0.87 on average) were 58% off, and 86% had the right sign. So rev-vdW-DF2 missed our pass mark (0.2 eV and 25%, with differences under 50% off and 85% right in sign). RPBE met it. Trends between faces are barely tested. No measured case had a halogen, a precursor or a large ligand, or was on Mo or a silicide.", "A random 162 steps were searched again on PET-MAD alone, about three times as hard and from another seed. In rev-vdW-DF2 its top was over 0.1 eV lower (about 14% of a typical barrier) in 24, and that much higher in 11. Only 10 of the lower ones were converged saddles that lead to the products, and those were at most 0.5 eV lower.", "As a test of the program alone, VASP made r²SCAN+rVV10 single points on the same structures for 1099 steps of smaller fragments without spin. Its barriers differed from our DFT code's by a mean 0.004 eV (0.6% of their mean size), and by at most 0.03."], "outcome": "The top is a saddle that was converged on DFT's forces, with a negative curvature along its mode. DFT relaxations from its two sides gave the structures before and after it. Those could stop at 0.05 eV/Å, so either may be a shelf and no true minimum.", "top_above_the_reactants_eV": {"rev-vdW-DF2": 1.23, "r²SCAN+rVV10": 1.31, "optB88-vdW": 1.19, "RPBE": 0.98, "range": "0.33 eV, 28% of their mean size (0.12 eV without RPBE)"}, "reaction_energy_eV": {"rev-vdW-DF2": 0.17, "r²SCAN+rVV10": 0.05, "optB88-vdW": 0.19, "RPBE": 0.15, "range": "0.14 eV, 100% of their mean size (0.14 eV without RPBE)", "signs": "agree"}, "rates": {"about": "By transition-state theory, at kT/h over the highest in free energy of the top and the two sides, with no tunnelling, diffusion or count of equivalent paths. Where two fragments meet, a constant is per site, and is to be multiplied by both coverages. The adsorbate's atoms vibrate harmonically on a rigid slab, with imaginary modes and those under 50 cm⁻¹ raised to that, which understates the entropy of what is loosely bound.", "°C": [200, 300, 400], "forward": {"rev-vdW-DF2_zero_point_change_to_the_top_eV": -0.03, "rev-vdW-DF2_prefactor_over_the_top_at_300_°C_per_s": "2.9e+13", "log10_rate_constant_per_s": {"rev-vdW-DF2": [0.5, 2.8, 4.5], "r²SCAN+rVV10": [-0.3, 2.2, 3.9], "optB88-vdW": [1.1, 3.3, 4.8], "RPBE": [3.3, 5.1, 6.4], "range": [3.6, 2.9, 2.5], "range_without_RPBE": [1.4, 1.1, 0.9]}}, "backward": {"rev-vdW-DF2_zero_point_change_to_the_top_eV": -0.02, "rev-vdW-DF2_prefactor_over_the_top_at_300_°C_per_s": "3.7e+13", "log10_rate_constant_per_s": {"rev-vdW-DF2": [2.4, 4.4, 5.8], "r²SCAN+rVV10": [0.3, 2.7, 4.4], "optB88-vdW": [3.2, 5.0, 6.3], "RPBE": [5.0, 6.5, 7.6], "range": [4.7, 3.8, 3.2], "range_without_RPBE": [2.9, 2.3, 1.9]}}}, "in_rev-vdW-DF2": {"apart": {"BOC(CH3)(CHC(CH3)(O))*": "B to 4 Ir; C to 1 Ir (×2); C to 2 Ir; O to 1 Ir", "B*": "B to 5 Ir", "acac*": "C to 1 Ir (×2); O to 1 Ir (×2); C to 2 Ir"}, "along_the_path": {"before": {"eV_against_the_top_on_the_structures_mesh": -1.14, "parting_B1–O2_Å": 1.4, "bonded": "B to 4 Ir; C to 1 Ir (×3); O to 2 Ir"}, "top": {"eV_against_the_top_on_the_structures_mesh": 0.0, "parting_B1–O2_Å": 2.4, "bonded": "B to 4 Ir; C to 1 Ir (×2); O to 1 Ir"}, "after": {"eV_against_the_top_on_the_structures_mesh": -0.11, "parting_B1–O2_Å": 3.43, "bonded": "B to 5 Ir; C to 1 Ir (×2); O to 1 Ir"}}, "at_the_top": {"bonds_to_the_slab_Å": {"B1–Ir(s)": [2.12, 2.12, 2.13, 2.15], "C8–Ir(s)": [2.16], "C10–Ir(s)": [2.18], "O15–Ir(s)": [2.01]}, "own_bonds_Å": {"O2–C3": 1.24, "C3–C4": 1.5, "C3–C8": 1.51, "C8–C10": 1.51, "C10–C11": 1.52, "C10–O15": 1.38}, "bader_charge_e": -0.22, "bader_charges_e": {"B1": 0.28, "O2": -1.08, "C3": 0.92, "C4": 0.0, "C8": -0.13, "C10": 0.46, "C11": 0.03, "O15": -0.94}, "work_function_eV": {"clean": 5.81, "with_it": 5.25}, "d_band_centre_of_the_bonded_atoms_when_clean_eV": -2.02, "largest_move_of_a_slab_atom_Å": 0.13, "wavenumbers_cm-1": "78i 63 93 97 126 137 188 196 242 283 338 355 368 475 494 511 533 548 603 622 760 833 925 948 969 992 1006 1077 1141 1191 1293 1327 1340 1388 1406 1410 1417 1584 2911 2930 2961 2984 2991 3028 3063", "structure_Å": "B1 0.00 0.00 0.92; O2 -0.19 1.06 3.06; C3 -1.16 1.81 2.98; C4 -1.23 3.09 3.75; H5 -1.32 3.93 3.04; H6 -0.32 3.21 4.36; H7 -2.13 3.12 4.38; C8 -2.31 1.40 2.09; H9 -2.49 0.33 2.31; C10 -3.66 2.08 2.03; C11 -4.70 1.59 3.03; H12 -5.68 2.02 2.79; H13 -4.41 1.93 4.04; H14 -4.77 0.50 3.03; O15 -3.65 3.46 1.95; Ir(s) -1.42 1.37 0.12; Ir(s) -1.39 -1.40 0.05; Ir(s) 1.36 1.37 0.05; Ir(s) 1.37 -1.39 0.07; Ir(s) -4.12 1.36 0.02; Ir(s) -4.09 4.08 0.08"}}, "run_times": ["a search for a fragment's poses with the learned potential PET-MAD (95 atoms): 798 s on 16 vCPUs (AMD EPYC).", "a search for a step's saddles with the learned potential PET-MAD (95 atoms): 1,039 s on 16 vCPUs (Intel Xeon).", "rev-vdW-DF2 search for a saddle and its ends in our DFT code, with the learned potential PET-MAD choosing the steps, 2 runs (95 atoms): 739 to 877 s each on 16 vCPUs (AMD EPYC).", "rev-vdW-DF2 relaxation of a slab in our DFT code (80 atoms): 58 s on 16 vCPUs (Intel Xeon).", "rev-vdW-DF2 single point on a slab in our DFT code, with a search for lower electronic states, 3 runs (80 to 95 atoms): 29 to 641 s each on 16 vCPUs (AMD EPYC, Intel Xeon).", "r²SCAN+rVV10 single point on a slab in our DFT code, with a search for lower electronic states, 2 runs (80 to 95 atoms): 193 to 687 s each on 16 vCPUs (AMD EPYC, Intel Xeon).", "optB88-vdW single point on a slab in our DFT code, with a search for lower electronic states, 2 runs (80 to 95 atoms): 49 to 151 s each on 16 vCPUs (AMD EPYC, Intel Xeon).", "RPBE single point on a slab in our DFT code, with a search for lower electronic states, 2 runs (80 to 95 atoms): 56 to 180 s each on 16 vCPUs (AMD EPYC, Intel Xeon).", "searches for saddles and their ends with a learned potential, and not DFT (95 atoms): 17 s on one shared H100.", "rev-vdW-DF2 force constants of an adsorbate by finite differences in our DFT code, 3 runs (95 atoms): 891 to 1,942 s each on 16 vCPUs (Intel Xeon)."]}